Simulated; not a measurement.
{"formula": "Ca3GaAs3", "space_group": "P6_3/m", "property": "band gap under pressure", "method": {"name": "r²SCAN+rVV10, from cells of slightly less and more volume with the shape and atoms relaxed, at 0 K", "program": "dft", "known_error": "In our tests of r²SCAN on nine mostly stiff crystals without moments, the gap's dE/d ln V was on average 1.0 eV from the measured one and its dE/dP 7 meV per GPa, though a soft crystal's error per GPa can be many times that."}, "notes": ["The remaining notes are on the crystal's structure and ground state.", "The gap in r²SCAN+rVV10 is typically 20 to 30% too narrow, by our tests."], "caution": "Some of these results are doubtful; see the notes after them.", "values": {"gap_slope_with_pressure_meV_per_GPa": -35.7, "gap_slope_with_log_volume_eV": 1.53, "least_direct_gap_slope_with_log_volume_eV": 0.38, "hydrostatic_bulk_modulus_GPa": 43.0}, "structure": {"cell": {"a": 8.603, "c": 6.023}, "sites": [["Ca", "6h", 0.3572, 0.0594, 0.25], ["Ga", "2c", "1/3", "2/3", 0.25], ["As", "6h", 0.068, 0.6904, 0.25]], "relaxed_in": "r²SCAN+rVV10", "starting_structure": "a calculated one from the Alexandria database"}, "ground_state": {"method": "r²SCAN+rVV10", "program": "dft", "energy_above_hull_meV_per_atom": 87, "band_gap_eV": 1.38, "magnetic_order": "none"}, "notes_on_the_results": {"notes": ["With 2% less and more volume (steps of 0.02 in ln V), and the shape and atoms relaxed, the pressure changes by +0.90 and −0.82 GPa, which is a bulk modulus of 43.0 GPa. Each 1% of volume changes a by 0.34% and c by 0.33%.", "The r²SCAN+rVV10 gap changes by −31 meV when squeezed and by +30 meV when stretched, so dE/d ln V is 1.53 eV and dE/dP is −35.7 meV per GPa.", "The least direct gap changes by −7 meV when squeezed and by +8 meV when stretched, so its dE/d ln V is 0.38 eV and its dE/dP is −8.8 meV per GPa.", "A slope of under 1 eV in the volume is within the method's error, so even its sign is unsure.", "The remaining notes are on the crystal's structure and ground state.", "The crystal lies 87 meV per atom above another structure of this formula, one from the Materials Project in space group Pnma."]}, "run_times": {"this_property": ["r²SCAN+rVV10 relaxation in a fixed cell, 5 runs (14 atoms, 150 k-points): from 11 s (1 step) to 26 s (4 steps) on 16 vCPUs (Intel Xeon), summing to 84 s.", "r²SCAN+rVV10 single point with band energies, 3 runs (14 atoms, 36 k-points, bands at 37 k-points): 10 to 14 s each on 16 vCPUs (Intel Xeon), summing to 36 s.", "Together these used 32 vCPU-minutes."]}}